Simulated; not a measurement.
{"material": "amorphous SiO₂/largely crystalline HfO₂ with an oxide layer of 75% U and 25% Al", "family": "dipole layers between amorphous silica and largely crystalline hafnia", "design": {"dopant": "U", "codopant": "Al", "share": 25}, "added_cations_1e14_per_cm2": {"Al": 1.81, "U": 5.44}, "method": "Learned potentials made this structure. NEP89 quenched the two films, and PET-MAD relaxed them, and then, with every mass set to 25 u, melted the middle of the stack at 5000 K, held it at 3200 K for 4.5 ps, cooled it to 1400 K in 9 ps and then to 100 K, and relaxed it. r²SCAN at 500 eV (PAW, Γ point, dipole correction) then relaxed it for up to 12 steps, towards 0.12 eV/Å. Atoms tagged 0 stayed where the potentials put them, and those tagged 2 moved as one body. The undoped stacks' and crystalline oxides' values were calculated beforehand in the DFT code, with the same PAW files. A threshold shift is the vacuum step of a blank, which is the same stack with a layer of HfO₂, less this stack's.", "check_against_measurements": "This method missed its check: for six elements, differences between mean shifts were 0.32 V off, where 0.25 was allowed and predicting no change gives 0.44. That supports a large change's direction, and not its size. The other quantities are unchecked. Measured with Al alone, in other stacks: +40 mV for each 10¹⁴/cm² (Suarez-Segovia et al., IEEE Electron Device Letters), and +0.12 V for 0.56 nm of its oxide (Zheng et al., IEEE Transactions on Electron Devices, 2022). No measured shift was compared for U.", "limits": "There is no silicon channel, gate metal or fixed charge, and the layer was put at the interface by hand. The potentials have no explicit long-range electrostatics. PET-MAD's energies favour large dipoles more than r²SCAN's do, so it probably exaggerates differences between layers. The slab's free faces can set its gap. The melt's height is fixed by an assumed volume for each oxide, which the added thickness mostly repeats.", "note": "This is one small glass. Its step scatters from glass to glass by 0.6 to 1.2 V, depending on the layer, so only the mean of many is a prediction. A state's shares are as the DFT code divides it among the atoms, and another division would give other shares.", "zero_of_the_shifts": "The blank only adds HfO₂ to HfO₂, which should shift nothing, yet its vacuum step lies 0.26 ± 0.05 V from that of the stack with no layer, for an unknown cause. So the zero of these shifts is unsure by about that much, and those from the blank were mostly more negative than the measured ones. This layer's mean shift is negative from the blank and positive from the stack with no layer, so the calculation doesn't show which way it moves a threshold.", "threshold_shift_of_all_cells_V": {"mean": -0.113, "standard_error": 0.063, "cells": 118, "mean_from_the_stack_with_no_layer": 0.161}, "left_out_of_the_mean_because": "the gap was under 0.2 eV", "r2SCAN": {"vacuum_step_hafnia_less_silica_eV": 0.1, "slab_gap_eV": 0.114, "highest_filled_state_shares": {"O": 0.95, "Si": 0.0, "Hf": 0.05, "U": 0.0, "Al": 0.0}, "lowest_empty_state_shares": {"O": 0.09, "Si": 0.0, "Hf": 0.0, "U": 0.91, "Al": 0.0}, "threshold_shift_V": -2.023, "largest_force_left_eV_per_angstrom": 0.103, "dopants": {"Al": {"effective_coordination_number": 3.92, "oxygen_bond_angstrom": 1.758, "share_of_its_oxygens_on_Si": 0.14, "share_of_its_oxygens_on_Hf": 0.57}, "U": {"effective_coordination_number": 3.75, "oxygen_bond_angstrom": 1.987, "share_of_its_oxygens_on_Si": 0.37, "share_of_its_oxygens_on_Hf": 0.26}}, "Si_O_Si_bridges": 42, "oxygens_on_one_Si": 12, "O_O_bonds": 0}, "structure_from_the_learned_potentials": {"cell_angstrom": [10.5, 10.5, 30.0], "elements": "O O O O O Si O Si O O O O Si O Si O Si O Si O O O O Si O Si Si Si O Si O O O Si O Si Si O Si Si O O Si O O Si O Si O O O O O O O Si Si O O O O Si O O O O O O Si O O Si O O O O Hf O Hf Hf Hf Hf O O O O O O O Hf O O O O O O Hf O Hf Hf O O O O O O Hf O O O O Hf O Hf O O O Hf O Hf O O O O Hf O O O O O Hf Hf Hf O O Hf Hf O O Hf O Hf Hf Hf O O O O O O O O O U O O O U O Al O O O U O Al U O U O O O U", "tags": "11101000101010011001111111101001000111111101001000110011101000000100001011211122222121222121112122121111212211212121222222112212221211111211211211111111111111111111111111111", "positions_angstrom": [[4.207, 1.897, 10.181], [2.442, 7.636, 9.732], [6.021, 5.75, 16.684], [7.817, 4.798, 7.965], [2.283, 2.822, 14.298], [1.522, 1.25, 6.214], [5.402, 3.393, 7.708], [4.64, 0.647, 6.346], [4.024, 1.0, 15.211], [2.52, 8.545, 5.394], [4.029, 4.839, 9.698], [1.077, 5.396, 6.695], [4.454, 0.468, 9.439], [9.558, 6.74, 7.926], [8.636, 4.002, 6.809], [10.372, 10.487, 11.333], [1.27, 10.403, 12.126], [3.071, 0.876, 6.1], [10.462, 2.067, 8.568], [2.23, 1.107, 11.637], [2.628, 4.252, 17.098], [7.999, 6.808, 10.018], [1.784, 5.716, 14.456], [1.749, 7.503, 11.174], [9.352, 1.007, 9.177], [0.148, 0.597, 14.917], [3.898, 2.408, 14.411], [1.106, 8.886, 6.112], [9.326, 9.088, 17.5], [4.436, 5.568, 5.713], [0.708, 10.421, 5.652], [0.56, 2.9, 9.829], [4.964, 9.688, 5.712], [10.241, 6.297, 6.507], [1.336, 2.779, 5.609], [6.341, 9.692, 11.677], [3.627, 5.134, 11.238], [6.37, 8.038, 11.733], [3.44, 2.171, 11.595], [9.061, 0.764, 10.786], [1.938, 8.918, 11.953], [9.275, 4.784, 10.086], [2.011, 4.146, 6.241], [7.759, 10.421, 11.251], [1.316, 8.785, 7.738], [4.153, 4.334, 8.193], [2.968, 3.722, 11.683], [5.995, 3.208, 6.184], [0.04, 7.7, 5.729], [4.352, 5.691, 7.334], [0.188, 7.107, 11.067], [9.294, 10.244, 14.968], [7.597, 3.036, 6.078], [9.241, 5.176, 5.84], [3.025, 10.193, 9.309], [9.996, 3.534, 10.883], [5.739, 6.877, 12.728], [9.753, 3.099, 7.55], [5.749, 10.073, 13.147], [5.626, 4.54, 5.319], [3.855, 8.33, 7.633], [4.02, 8.399, 6.004], [4.667, 7.1, 5.267], [5.421, 1.825, 5.58], [1.115, 1.322, 7.759], [5.384, 10.082, 10.412], [2.792, 3.655, 7.594], [5.012, 0.698, 7.93], [2.661, 8.774, 8.656], [3.067, 4.83, 5.199], [2.459, 8.156, 20.88], [8.626, 5.834, 8.895], [4.159, 7.917, 18.981], [5.773, 8.298, 20.943], [2.331, 2.028, 24.799], [7.864, 7.657, 15.489], [3.949, 9.395, 20.615], [5.854, 9.039, 16.296], [7.581, 8.426, 24.372], [2.33, 5.84, 23.277], [0.581, 8.427, 24.375], [0.581, 3.176, 24.375], [7.581, 6.953, 22.984], [7.446, 0.32, 18.869], [0.58, 9.678, 22.79], [7.776, 2.879, 19.158], [0.582, 1.704, 22.985], [5.832, 7.281, 24.799], [0.581, 4.427, 22.792], [9.375, 1.545, 19.384], [9.329, 9.72, 24.746], [2.585, 0.386, 21.221], [0.796, 5.479, 19.018], [9.43, 5.598, 21.064], [9.33, 2.028, 24.798], [9.485, 3.038, 20.878], [4.082, 8.426, 24.376], [7.58, 1.703, 22.984], [2.225, 1.534, 19.706], [5.83, 5.839, 23.277], [7.879, 3.904, 15.659], [2.233, 3.08, 21.067], [5.77, 5.611, 21.163], [1.037, 0.425, 16.236], [2.33, 7.279, 24.801], [3.087, 9.044, 16.089], [5.83, 0.59, 23.274], [9.331, 7.279, 24.8], [7.325, 8.177, 18.925], [2.407, 5.551, 21.093], [4.079, 4.426, 22.794], [7.419, 9.574, 20.57], [7.58, 9.677, 22.789], [1.716, 9.717, 17.654], [4.079, 9.676, 22.791], [8.956, 0.415, 21.002], [2.328, 9.721, 24.749], [2.33, 0.591, 23.275], [0.581, 6.954, 22.986], [9.331, 0.591, 23.273], [5.83, 2.03, 24.799], [5.83, 4.471, 24.751], [6.93, 0.754, 15.796], [9.31, 8.242, 20.481], [7.58, 3.175, 24.375], [4.081, 1.704, 22.986], [1.081, 0.123, 13.693], [4.08, 6.952, 22.988], [7.578, 4.426, 22.792], [2.328, 4.47, 24.752], [7.726, 4.25, 20.681], [9.331, 5.84, 23.276], [5.829, 6.841, 19.525], [7.085, 6.063, 13.237], [5.943, 3.147, 20.847], [4.622, 4.269, 16.975], [4.085, 4.087, 20.73], [9.33, 4.469, 24.748], [5.756, 0.347, 20.875], [6.012, 1.864, 19.268], [5.831, 9.721, 24.748], [0.592, 4.262, 20.734], [2.504, 6.843, 19.469], [4.081, 3.175, 24.376], [2.512, 6.202, 11.726], [7.562, 5.682, 19.276], [4.235, 5.337, 19.054], [4.637, 3.663, 15.063], [4.393, 2.041, 12.889], [3.991, 2.472, 19.422], [0.079, 4.252, 12.183], [10.441, 4.04, 16.432], [0.685, 2.926, 18.966], [7.753, 5.842, 15.537], [10.126, 2.198, 14.692], [4.894, 7.547, 13.914], [9.115, 1.51, 17.262], [7.984, 10.076, 16.644], [9.522, 5.615, 14.124], [9.195, 2.802, 16.14], [9.026, 8.134, 12.846], [0.635, 0.384, 18.991], [9.232, 6.286, 17.363], [8.928, 6.554, 12.003], [1.133, 7.939, 18.37], [1.059, 4.203, 17.767], [4.596, 9.493, 14.915], [4.974, 5.694, 11.922], [0.785, 4.232, 14.291], [5.62, 2.742, 17.537], [8.997, 2.318, 11.339], [3.244, 10.421, 18.783], [9.328, 7.138, 19.007]]}, "structure_after_r2SCAN": {"cell_angstrom": [10.5, 10.5, 30.0], "elements": "O O O O O Si O Si O O O O Si O Si O Si O Si O O O O Si O Si Si Si O Si O O O Si O Si Si O Si Si O O Si O O Si O Si O O O O O O O Si Si O O O O Si O O O O O O Si O O Si O O O O Hf O Hf Hf Hf Hf O O O O O O O Hf O O O O O O Hf O Hf Hf O O O O O O Hf O O O O Hf O Hf O O O Hf O Hf O O O O Hf O O O O O Hf Hf Hf O O Hf Hf O O Hf O Hf Hf Hf O O O O O O O O O U O O O U O Al O O O U O Al U O U O O O U", "tags": "11101000101010011001111111101001000111111101001000110011101000000100001011211122222121222121112122121111212211212121222222112212221211111211211211111111111111111111111111111", "positions_angstrom": [[4.204, 1.928, 10.129], [2.457, 7.609, 9.702], [6.212, 5.719, 16.595], [7.817, 4.798, 7.965], [2.417, 2.825, 14.227], [1.522, 1.25, 6.214], [5.402, 3.393, 7.708], [4.64, 0.647, 6.346], [4.135, 0.986, 15.112], [2.52, 8.545, 5.394], [4.089, 4.861, 9.702], [1.077, 5.396, 6.695], [4.455, 0.476, 9.435], [9.558, 6.74, 7.926], [8.636, 4.002, 6.809], [10.427, 10.49, 11.252], [1.312, 10.424, 12.071], [3.071, 0.876, 6.1], [10.462, 2.067, 8.568], [2.265, 1.15, 11.626], [2.789, 4.167, 16.913], [8.035, 6.779, 10.058], [1.946, 5.627, 14.361], [1.826, 7.51, 11.169], [9.341, 1.017, 9.151], [0.242, 0.613, 14.894], [4.044, 2.407, 14.35], [1.106, 8.886, 6.112], [9.631, 9.16, 17.482], [4.436, 5.568, 5.713], [0.708, 10.421, 5.652], [0.574, 2.894, 9.828], [4.964, 9.688, 5.712], [10.241, 6.297, 6.507], [1.336, 2.779, 5.609], [6.376, 9.694, 11.653], [3.718, 5.16, 11.254], [6.381, 8.047, 11.688], [3.479, 2.209, 11.562], [9.086, 0.748, 10.756], [1.982, 8.947, 11.893], [9.285, 4.765, 10.068], [2.011, 4.146, 6.241], [7.804, 10.384, 11.2], [1.316, 8.785, 7.738], [4.153, 4.334, 8.193], [2.998, 3.762, 11.666], [5.995, 3.208, 6.184], [0.04, 7.7, 5.729], [4.352, 5.691, 7.334], [0.277, 7.054, 11.082], [9.359, 10.304, 14.982], [7.597, 3.036, 6.078], [9.241, 5.176, 5.84], [3.03, 10.188, 9.317], [10.0, 3.516, 10.872], [5.838, 6.895, 12.733], [9.753, 3.099, 7.55], [5.852, 10.111, 13.129], [5.626, 4.54, 5.319], [3.855, 8.33, 7.633], [4.02, 8.399, 6.004], [4.667, 7.1, 5.267], [5.421, 1.825, 5.58], [1.115, 1.322, 7.759], [5.395, 10.116, 10.417], [2.792, 3.655, 7.594], [5.012, 0.698, 7.93], [2.661, 8.774, 8.656], [3.067, 4.83, 5.199], [2.707, 8.251, 20.752], [8.626, 5.834, 8.895], [4.402, 7.986, 18.868], [6.046, 8.363, 20.794], [2.598, 2.125, 24.668], [8.025, 7.692, 15.42], [4.209, 9.472, 20.512], [5.994, 8.792, 16.51], [7.847, 8.523, 24.241], [2.596, 5.937, 23.146], [0.847, 8.524, 24.244], [0.847, 3.273, 24.243], [7.847, 7.05, 22.853], [7.627, 0.327, 18.746], [0.846, 9.775, 22.659], [8.025, 2.912, 19.049], [0.848, 1.802, 22.854], [6.098, 7.378, 24.667], [0.848, 4.524, 22.661], [9.652, 1.616, 19.291], [9.595, 9.817, 24.615], [2.89, 0.493, 21.072], [1.054, 5.527, 18.876], [9.691, 5.684, 20.886], [9.596, 2.125, 24.667], [9.735, 3.113, 20.774], [4.348, 8.523, 24.245], [7.846, 1.8, 22.853], [2.514, 1.615, 19.563], [6.096, 5.936, 23.145], [8.027, 3.922, 15.579], [2.507, 3.152, 20.925], [6.003, 5.693, 21.002], [1.209, 0.476, 16.146], [2.596, 7.376, 24.67], [3.335, 9.11, 16.027], [6.096, 0.687, 23.143], [9.597, 7.376, 24.669], [7.614, 8.223, 18.773], [2.666, 5.628, 20.95], [4.345, 4.523, 22.662], [7.679, 9.623, 20.483], [7.846, 9.774, 22.658], [1.944, 9.779, 17.564], [4.345, 9.773, 22.66], [9.21, 0.48, 20.85], [2.594, 9.818, 24.618], [2.596, 0.688, 23.144], [0.847, 7.051, 22.854], [9.597, 0.688, 23.142], [6.097, 2.127, 24.668], [6.096, 4.568, 24.62], [6.864, 0.424, 15.737], [9.548, 8.291, 20.388], [7.847, 3.272, 24.244], [4.347, 1.801, 22.855], [1.076, 0.124, 13.622], [4.346, 7.049, 22.857], [7.844, 4.524, 22.66], [2.594, 4.568, 24.62], [7.974, 4.3, 20.565], [9.597, 5.937, 23.145], [6.071, 6.911, 19.375], [7.228, 6.083, 13.193], [6.18, 3.223, 20.713], [4.806, 4.198, 16.963], [4.336, 4.184, 20.611], [9.596, 4.566, 24.617], [6.016, 0.426, 20.761], [6.247, 1.92, 19.167], [6.097, 9.818, 24.617], [0.86, 4.324, 20.629], [2.75, 6.936, 19.355], [4.347, 3.272, 24.245], [2.639, 6.262, 11.747], [7.809, 5.722, 19.134], [4.476, 5.39, 18.873], [4.79, 3.644, 15.012], [4.494, 2.087, 12.803], [4.239, 2.631, 19.201], [0.03, 4.291, 12.169], [10.572, 4.049, 16.385], [0.906, 2.971, 18.864], [7.938, 5.867, 15.527], [10.25, 2.243, 14.64], [5.091, 7.578, 13.968], [9.241, 1.488, 17.158], [8.139, 9.966, 16.699], [9.682, 5.668, 14.112], [9.301, 2.824, 16.113], [9.084, 8.074, 12.753], [0.903, 0.458, 18.884], [9.457, 6.351, 17.234], [9.048, 6.456, 11.992], [1.386, 7.995, 18.247], [1.266, 4.231, 17.668], [4.984, 9.542, 15.068], [5.072, 5.677, 11.96], [0.912, 4.178, 14.285], [5.933, 2.708, 17.365], [9.021, 2.295, 11.338], [3.512, 10.507, 18.627], [9.574, 7.14, 18.942]]}, "run_times": ["melt and quench of 2 cells with the learned potential PET-MAD, 64 runs (173 atoms): 2,999 to 6,741 s each on 4 vCPUs (AMD EPYC, Intel Xeon).", "r²SCAN relaxation, 126 runs (173 atoms): 633 to 6,068 s each on 16 vCPUs (AMD EPYC, Intel Xeon).", "HSE06 single point, 4 runs (173 atoms): 687 to 966 s each on 16 vCPUs (AMD EPYC, Intel Xeon)."]}